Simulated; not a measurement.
{"formula": "PmH2Br", "space_group": "P-3m1", "property": "band gap", "method": {"name": "HSE06, without phonons or spin–orbit coupling", "program": "our DFT code", "known_error": "In our tests on six semiconductors with 4f electrons in the core, HSE06's gap was narrower than the measured one, mostly an edge of absorption, by 0.35 eV on average and by up to 0.6."}, "notes": ["Real 4f levels can lie within the gap, and absorb light below it.", "The remaining notes are on the crystal's structure and ground state.", "Pm is calculated as trivalent, with its 4f electrons held in the core, so their moment and levels are left out. Its PAW file is pslibrary's, regenerated with an added f projector that was set by agreement with VASP."], "structure": {"cell": {"a": 3.877, "c": 10.442}, "sites": [["Pm", "2d", "1/3", "2/3", 0.1593], ["H", "2c", 0, 0, 0.1389], ["H", "2d", "1/3", "2/3", 0.9384], ["Br", "2d", "1/3", "2/3", 0.6523]], "relaxed_in": "r²SCAN+rVV10", "starting_structure": "a calculated one from the Alexandria database"}, "values": {"band_gap_eV": 2.44, "gap_type": "indirect", "valence_top_at": "Γ", "conduction_bottom_at": "K", "least_direct_gap_eV": 2.68, "least_direct_gap_at": "Γ"}, "ground_state": {"method": "r²SCAN+rVV10", "program": "our DFT code", "energy_above_hull_meV_per_atom": 0, "band_gap_eV": 2.03, "magnetic_order_without_4f_moments": "none"}, "run_times": {"this_property": ["Our DFT code, HSE06 single point with band energies (8 atoms, 72 k-points, bands at 1 k-point): 10 s on 16 vCPUs (AMD EPYC)."]}}